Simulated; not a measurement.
{"formula": "In2(CN2)3", "space_group": "R-3c", "property": "point defect", "of": {"defect": "Mg on In's site"}, "method": {"name": "r²SCAN supercell at one k-point, searched from several starting structures in PBEsol, relaxed in VASP, given its energies by single points in our DFT code, corrected for its size, and set against HSE06's band edges", "program": "VASP 6.6.1 for the supercells' structures, with our DFT code for their energies, our DFT code for the band edges and the permittivity, and pydefect 0.10.1 for the correction", "known_error": "Twenty-four acceptors' levels were 0.26 eV from measured ones on average, and mostly too deep, and localised holes were up to 0.8 eV too deep; formation energies were 0.5 eV off for Schottky and Frenkel pairs, nearly all in halides, and a like calculation of neutral oxygen vacancies was 0.8 eV off. All those tests but the oxygen vacancies' had VASP's energies for the supercells, and not our DFT code's. The cells weren't relaxed again in our DFT code, which would usually change the energies only slightly. A capture's relaxation and emission peak are more sensitive to that."}, "notes": ["Charges from +1 to −1 were calculated, in a supercell of 66 atoms whose images lie 10.3 Å apart. There, at one mean-value k-point, away from Γ, VASP relaxed six defect structures with PBEsol, and then, with r²SCAN, the best at each charge that the defect held. A relaxation stops, often at its first step in the second functional, once it is predicted to gain under 4 meV more in the first or 8 meV in the second, and that gain is counted. One that runs out of steps may have up to 50 meV left. The size correction (after Kumagai and Oba) uses a static permittivity of 6.3 to 14.2 by axis.", "The remaining notes are on the crystal's structure and ground state.", "The gap in r²SCAN is typically 20 to 30% too narrow, by our tests."], "caution": "Some of these results are doubtful; see the notes after them.", "values": {"host_band_gap_eV": 3.37, "stable_charges": [0, -1], "further_charges_may_be_stable": true, "transition_levels": [{"charges": "0/-1", "above_valence_band_eV": 0.86, "below_conduction_band_eV": 2.51, "kind": "hole localised at the defect"}], "formation_energy_with_fermi_level_at_valence_band_top_eV": {"0": 1.98, "-1": 2.84}, "formation_energy_with_fermi_level_in_mid_gap_eV": 1.16, "growth_for_these_energies": {"chemical_potentials_from_elements_at_0_K_eV": {"Mg": -2.97, "In": -0.18}, "in_equilibrium_with": ["elemental C", "solid InN from the Materials Project", "solid MgCN₂ from the Materials Project"]}, "unpaired_electrons": {"0": 1, "-1": 0}, "capture_of_a_carrier": {"charge_before": 0, "captures": "electron", "zero_phonon_line_eV": 2.51, "relaxation_energy_eV": 0.67, "mean_phonon_energy_meV": 60, "huang_rhys_factor": 11.3, "classical_barrier_to_nonradiative_capture_eV": 1.26, "emission_peak_if_radiative_eV": 1.84, "emission_width_at_300_K_eV": 0.52}}, "structure": {"cell": {"a": 6.094, "c": 28.914}, "sites": [["In", "12c", 0, 0, 0.1638], ["C", "18e", 0.303, 0, 0.25], ["N", "36f", 0.0047, 0.3987, 0.9574]], "relaxed_in": "r²SCAN", "starting_structure": "a calculated one from the Alexandria database"}, "ground_state": {"method": "r²SCAN", "program": "our DFT code", "energy_above_hull_meV_per_atom": 0, "magnetic_order": "none"}, "notes_on_the_results": {"notes": ["Aligned by the mean electrostatic potential, HSE06's valence-band top lies 0.48 eV below r²SCAN's, and its conduction-band bottom 0.25 eV above r²SCAN's, whose gap is 2.64 eV with the supercell's settings. Unless it is said below, a deep level stays put while those edges move, so its depth changes by that edge's shift.", "The formation energies and levels are from single points in our DFT code with r²SCAN, at the same k-point, on the structures that VASP relaxed: the perfect cell's and the defect's at charges of +1, 0 and −1, and also as the trapped hole distorts it. The elements' energies are our DFT code's too, as the chemical potentials are. The structures, the spins, the orbitals that decide which states count and the relaxation that follows a capture are VASP's. So are r²SCAN's own gap and band edges above, and the energy by which the perfect crystal traps a carrier, which therefore compares only roughly with the energies here.", "At the level (0/−1) the hole is localised on and around one N (one with 1 C, 1 In and 1 Mg neighbours). Its energy is taken from the orbital that it empties, in the distorted cell with that orbital filled, since r²SCAN would spread it out, and moves with the valence-band top from r²SCAN to HSE06. It isn't known whether the defect can turn positive, since no starting structure put a second hole into the first one's distortion.", "At a charge of −1, it has 6 N at 2.16 to 2.23 Å, where In had 6 N at 2.21 to 2.27 Å. At a charge of 0 the defect has the localised hole. 37% of its orbital is on one N, with 35% on another N nearby. The first N's bond to C, of 1.22 Å, hardly changes, its bond to Mg, of 2.17 Å, lengthens by 0.09 Å, and its bond to In, of 2.24 Å, lengthens by 0.17 Å.", "By these energies the crystal can't form from N₂ at 1000 K and 1 bar (−1.03 eV for N), so the growth that needs the least of that gas is taken, whether or not it is the best.", "At a charge of 0 the defect can capture an electron from the conduction-band bottom, which frees 2.51 eV. The atoms then move, by 2.5 amu^½ Å in mass-weighted distance, and give 0.67 eV to phonons, so the emission peaks at 1.84 eV. Of that relaxation, 0.29 eV is the correction for the cell's size, mostly for the ions' polarisation beyond it. The motion and its forces are only those within the cell. By the forces that set off that motion, the phonons' mean energy is 60 meV, and so the Huang–Rhys factor is 11. That makes the band 0.47 eV wide at half its height in the cold, and 0.52 eV at 300 K. The two states' parabolas cross 1.3 eV up, which is the classical barrier to capture without light. Any error in HSE06's gap passes into these energies. Stiff modes rule the phonons' mean energy, so the Huang–Rhys factor is a lower bound. In our tests in GaN, this method's emission peaks were 0.15 to 0.9 eV too low.", "By this method a hole also traps itself in the perfect crystal, by 0.27 eV, so no more than the rest of its depth binds it to the defect.", "With the Fermi level less than 0.52 eV below the conduction-band bottom its energy is below zero, so it would form until it had pushed the Fermi level back.", "Only the nearest neighbours are listed, so longer bonds may be left out. HSE06 often makes so wide a gap too narrow, by a few tenths of an eV or, in the widest, by over 2 eV, so levels may lie further from one edge or both than is given, and one just inside the true gap may be missed. The edges' error also passes into the formation energies of charged states, and of those with a shallow or localised carrier."]}, "run_times": {"this_property": ["Our DFT code, r²SCAN single point (22 atoms, 32 k-points): 6 s on 4 vCPUs (Intel Xeon Platinum 8375C).", "Our DFT code, HSE06 single point with band energies (22 atoms, 32 k-points, bands at 1 k-point): 28 s on 16 vCPUs (AMD EPYC).", "Our DFT code, r²SCAN single point with band energies (22 atoms, 64 k-points, bands at 4 k-points): 2 s on one H100 GPU.", "Our DFT code, r²SCAN DFPT Γ-point phonons, permittivity and Born charges with their ground state (22 atoms, 49 k-points, further k-points of its own for the field's response): 2.1 min on 4 vCPUs (AMD EPYC).", "pydefect, finite-size charge corrections, 13 runs: 2 to 5 s each on 4 vCPUs, summing to 37 s.", "Our DFT code, r²SCAN single point, 5 runs (66 atoms, 1 k-point): from 15 s (charged cell) to 30 s (spin-polarised) on 4 vCPUs (Intel Xeon), summing to 99 s.", "Our DFT code, r²SCAN single point with band energies (22 atoms, 64 k-points, bands at 13 k-points): 15 s on 4 vCPUs (Intel Xeon).", "Its runs, timed or not, include those on the perfect crystal, and any on an element, but not those behind its hull of competing phases."]}}